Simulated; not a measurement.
{"series": "Selective deposition: a molecule's loss from a layer of each inhibitor on bare Mo(110), by heat", "what_changes": "the inhibitor", "about": "These values are gathered from the members' own records, and the series may have further members that aren't given here. A pair of members is compared in the methods that have both. The methods disagree on it if two put it in opposite orders, each by more than any stated margin, and it's otherwise too close to tell if one is within that margin. Signs are counted likewise. A percentage is null where the mean size is within the margin. Agreement between methods doesn't show that they're right.", "quantities": [{"quantity": "the energy of the fastest reaction's top, from the reactants, in eV", "methods_and_checks": ["Each member is the first loss from one small, full layer, of a molecule from its better-held half (or of the nearest pairs, for a disulfide). A molecule's going back as it came is left out of the losses by heat. Which sorts were searched depends on what lies near those molecules, such as a proton of the face's, so a difference between members may be their packings' doing. A lower path, or another reaction altogether, may exist. Plane-wave PAW DFT on slabs in the DFT code. Learned potentials proposed the structures, r²SCAN+rVV10 converged them, and any other method is a single point on those. Energies have no zero-point terms. The fastest of the searched reactions is taken for each member, by transition-state theory at 250 °C and 10 Pa, so its sort can change along the series. No rate can exceed the gas's collisions with a site. A star marks what is bound to the surface, and an amorphous face is one small patch, whose sites may not be typical. A product can fall back until its by-product leaves, or until a further step uses it up, which is assumed to take a second. An H atom that splits off an arriving molecule on a metal is assumed not to return. This method's transition states missed our check against measurements: r²SCAN+rVV10 put 18 of 19, mostly of small molecules on silicon and metals, lower against the gas than experiments do, and was off by 0.38 eV on average (76% of their mean size, or 3.7 decades in a rate at 250 °C), and rev-vdW-DF2 by 0.30 eV (59%). A second check judged r²SCAN+rVV10's mean errors by pass marks that we fixed beforehand. Its measurements are mostly of small molecules, and its desorptions mostly of weakly bound ones, near 200 K. The 55 free-energy barriers to desorption from metals were 22% off, mostly too high, which passes, but is no better than guessing one value for all (rev-vdW-DF2 was 30% off, mostly too low, and misses). Without Au and Ag r²SCAN+rVV10's error is 32%, which would miss. The 31 on bare oxides and graphite were 18% off, which passes (rev-vdW-DF2 was 29% off, and misses). The 20 prefactors of desorption were 1.5 decades off, mostly too high, which only just passes, but is no better than guessing one value for all. The 16 free-energy barriers to a first reaction on metals were 26% off, mostly too low, which misses (rev-vdW-DF2 was 26% off, mostly too low, and misses). The 14 free-energy barriers to a layer's decomposition on metals were 51% off, mostly too high, which misses, and is no better than guessing one value for all (rev-vdW-DF2 was 50% off, and misses). The worst was four times too high, in a perfect layer that left its fragments no free site, and 3 more layers gave no value. The 10 chances that a precursor reacts at a collision were 4.2 decades off, too high in 8, which misses, and is no better than guessing one value for all (rev-vdW-DF2 was 4.0 decades off, too high in 8, and misses). About half of those references are our estimates from the dose that saturates a face, whereas the calculation is for its best site. The 12 chances that H₂ or CH₄ reacts at a collision with a metal were 1.6 decades off, too high in 12, which passes (rev-vdW-DF2 was 1.0 decades off, too high in 10, and passes). The 43 full layers' densities were 27% off, which misses. On metals the outcome was right for 42 of 43 molecules that react on heating, and 18 of 27 that leave whole, which misses. Another 5 of its slowest cases hadn't ended. No rate was checked for a precursor of Mo, Ru or Hf, on a native oxide, or for any precursor on a layer. These are calculated steps on ideal slabs, and no forecast of whether or where a film grows, even where the methods agree. A rule that we built on such steps called 22 of 50 published cases of selective deposition rightly (44%), where always saying “no selectivity” gets 25."], "members": [{"member": "BuNH₂ [butylamine]", "note": "C₄H₁₀N* → C₄H₉* + HN*. Another reaction is quicker, but mostly turns back (C₄H₁₀N* → C₄H₉N + H*). Its cell is the wider one. The layer is crowded, in that its weakest molecule gains 0.5 eV less than a lone one in r²SCAN+rVV10. Any one molecule's loss can relieve that, so a fast loss may only thin the layer. In C₄H₁₀N* → C₄H₉* + HN* nothing was followed to the gas. Its products were reached by no joined path, and may still lie far above their lowest places. So the molecule may decompose nearly as fast as it crosses that top. The products of C₄H₁₀N* → C₄H₉* + HN* were found at another of the layer's molecules than its top, and are listed with the first one's numbers.", "r²SCAN+rVV10": 1.37, "rev-vdW-DF2": 1.31, "optB88-vdW": 1.34}, {"member": "BuPO₃H₂ [butylphosphonic acid]", "note": "2 PC₄H₁₀O₃* → PC₄H₁₀O₂* + PC₄H₉O₃* + HO*. Its cell is the wider one. No result was reached for P–C scission, which might be fast. In 2 PC₄H₁₀O₃* → PC₄H₁₀O₂* + PC₄H₉O₃* + HO* nothing was followed to the gas. Its products lie where the path ended, which may be far above their lowest places. So the molecule may decompose nearly as fast as it crosses that top. An acid's layer on a metal may also decompose by C–H scission, which wasn't searched, and so may go far sooner than this.", "r²SCAN+rVV10": 1.62, "rev-vdW-DF2": 1.46, "optB88-vdW": 1.65}, {"member": "CF₃COOH [trifluoroacetic acid]", "note": "C₂F₃O* → CF₃* + CO*. Its cell is the wider one. In C₂F₃O* → CF₃* + CO* nothing was followed to the gas. Its products lie where the path ended, which may be far above their lowest places. So the molecule may decompose nearly as fast as it crosses that top. An acid's layer on a metal may also decompose by C–O or C–F scission, which wasn't searched, and so may go far sooner than this.", "r²SCAN+rVV10": 1.89, "rev-vdW-DF2": 1.8, "optB88-vdW": 1.79}, {"member": "CF₃C₂H₄SH [3,3,3-trifluoropropanethiol]", "note": "C₃H₄F₃S* → C₃H₄F₃* + S*. Its cell is the wider one. The layer is crowded, in that its weakest molecule gains 1.0 eV less than a lone one in r²SCAN+rVV10. Any one molecule's loss can relieve that, so a fast loss may only thin the layer. In C₃H₄F₃S* → C₃H₄F₃* + S* nothing was followed to the gas. Its products were reached by no joined path, and may still lie far above their lowest places. So the molecule may decompose nearly as fast as it crosses that top. The products of C₃H₄F₃S* → C₃H₄F₃* + S* were found at another of the layer's molecules than its top, and are listed with the first one's numbers.", "rev-vdW-DF2": 0.58, "optB88-vdW": 0.58}, {"member": "EtI [iodoethane]", "note": "C₂H₅* → C₂H₄ + H*. In r²SCAN+rVV10 its products lie 0.91 eV above that top, which can matter more to its rate. Its cell is the wider one. The layer is crowded, in that its weakest molecule gains 0.7 eV less than a lone one in r²SCAN+rVV10. Any one molecule's loss can relieve that, so a fast loss may only thin the layer.", "r²SCAN+rVV10": 0.31, "rev-vdW-DF2": 0.29, "optB88-vdW": 0.33}, {"member": "EtOH [ethanol]", "note": "C₂H₅O* → C₂H₅* + O*. Another reaction is quicker, but mostly turns back (C₂H₅O* → C₂H₄O + H*). Its cell is the wider one. The layer is crowded, in that its weakest molecule gains 1.0 eV less than a lone one in r²SCAN+rVV10. Any one molecule's loss can relieve that, so a fast loss may only thin the layer. In C₂H₅O* → C₂H₅* + O* nothing was followed to the gas. Its products were reached by no joined path, and may still lie far above their lowest places. So the molecule may decompose nearly as fast as it crosses that top.", "r²SCAN+rVV10": 0.97, "rev-vdW-DF2": 0.91, "optB88-vdW": 0.9}, {"member": "EtSH [ethanethiol]", "note": "C₂H₅S* → C₂H₅* + S*. Its cell is the wider one. The layer is crowded, in that its weakest molecule gains 0.7 eV less than a lone one in r²SCAN+rVV10. Any one molecule's loss can relieve that, so a fast loss may only thin the layer. In C₂H₅S* → C₂H₅* + S* nothing was followed to the gas. Its products lie where the path ended, which may be far above their lowest places. So the molecule may decompose nearly as fast as it crosses that top.", "r²SCAN+rVV10": 0.57, "rev-vdW-DF2": 0.47, "optB88-vdW": 0.47}, {"member": "Et₂S [diethyl sulfide]", "note": "C₂H₅S* → C₂H₅* + S*. Its cell is the wider one. The layer is crowded, in that its weakest molecule gains 0.8 eV less than a lone one in r²SCAN+rVV10. Any one molecule's loss can relieve that, so a fast loss may only thin the layer. In C₂H₅S* → C₂H₅* + S* nothing was followed to the gas. Its products lie where the path ended, which may be far above their lowest places. So the molecule may decompose nearly as fast as it crosses that top. ", "r²SCAN+rVV10": 0.53, "rev-vdW-DF2": 0.49, "optB88-vdW": 0.41}, {"member": "Et₂S₂ [diethyl disulfide]", "note": "C₂H₅S* → C₂H₅* + S*. Its cell is the wider one. The layer is crowded, in that its weakest molecule gains 1.1 eV less than a lone one in r²SCAN+rVV10. Any one molecule's loss can relieve that, so a fast loss may only thin the layer. In C₂H₅S* → C₂H₅* + S* nothing was followed to the gas. Its products lie where the path ended, which may be far above their lowest places. So the molecule may decompose nearly as fast as it crosses that top. ", "rev-vdW-DF2": 0.46, "optB88-vdW": 0.5}, {"member": "HCOOH [formic acid]", "note": "CHO₂* → H* + CO₂. A stretch of its way has no located saddle, and a higher one may lie there. In r²SCAN+rVV10 its products lie 0.43 eV above that top, which can matter more to its rate. Its cell is the wider one. In CHO₂* → CHO* + O* nothing was followed to the gas. Its products lie where the path ended, which may be far above their lowest places. So the molecule may decompose nearly as fast as it crosses that top.", "r²SCAN+rVV10": 1.57, "rev-vdW-DF2": 1.48, "optB88-vdW": 1.57}, {"member": "HexSH [hexanethiol]", "note": "C₆H₁₃S* → C₆H₁₃* + S*. Its cell is the wider one. The layer is crowded, in that its weakest molecule gains 0.6 eV less than a lone one in r²SCAN+rVV10. Any one molecule's loss can relieve that, so a fast loss may only thin the layer. In C₆H₁₃S* → C₆H₁₃* + S* nothing was followed to the gas. Its products lie where the path ended, which may be far above their lowest places. So the molecule may decompose nearly as fast as it crosses that top.", "r²SCAN+rVV10": 0.72, "rev-vdW-DF2": 0.68, "optB88-vdW": 0.67}, {"member": "MeSH [methanethiol]", "note": "CH₃S* → CH₃* + S*. Its cell is the wider one. In CH₃S* → CH₃* + S* nothing was followed to the gas. Its products lie where the path ended, which may be far above their lowest places. So the molecule may decompose nearly as fast as it crosses that top.", "r²SCAN+rVV10": 0.72, "rev-vdW-DF2": 0.63, "optB88-vdW": 0.67}, {"member": "MeSO₃H [methanesulfonic acid]", "note": "CH₃O₃S* → CH₃O₂S* + O*. Its cell is the wider one. In CH₃O₃S* → CH₃O₂S* + O* nothing was followed to the gas. Its products lie where the path ended, which may be far above their lowest places. So the molecule may decompose nearly as fast as it crosses that top. In CH₃O₃S* → CH₃* + O₃S* nothing was followed to the gas. Its products lie where the path ended, which may be far above their lowest places. So the molecule may decompose nearly as fast as it crosses that top. An acid's layer on a metal may also decompose by C–H scission, which wasn't searched, and so may go far sooner than this. ", "r²SCAN+rVV10": 1.44, "rev-vdW-DF2": 1.11, "optB88-vdW": 1.07}, {"member": "OctPO₃H₂ [octylphosphonic acid]", "note": "C₈H₁₈O₃P* → C₈H₁₈O₂P* + O*. Its cell is the wider one. In C₈H₁₈O₃P* → C₈H₁₈O₂P* + O* nothing was followed to the gas. Its products lie where the path ended, which may be far above their lowest places. So the molecule may decompose nearly as fast as it crosses that top. An acid's layer on a metal may also decompose by C–H scission, which wasn't searched, and so may go far sooner than this.", "r²SCAN+rVV10": 1.58, "rev-vdW-DF2": 1.49, "optB88-vdW": 1.59}, {"member": "OctSH [1-octanethiol]", "note": "C₈H₁₇S* → C₈H₁₇* + S*. Its cell is the wider one. The layer is crowded, in that its weakest molecule gains 0.5 eV less than a lone one in r²SCAN+rVV10. Any one molecule's loss can relieve that, so a fast loss may only thin the layer. In C₈H₁₇S* → C₈H₁₇* + S* nothing was followed to the gas. Its products lie where the path ended, which may be far above their lowest places. So the molecule may decompose nearly as fast as it crosses that top.", "r²SCAN+rVV10": 0.73, "rev-vdW-DF2": 0.68, "optB88-vdW": 0.67}, {"member": "Si(nPr)(OMe)₃ [trimethoxy(propyl)silane]", "note": "C₅H₁₃O₂Si* → C₃H₇* + C₂H₆O₂Si*. A stretch of its way has no located saddle, and a higher one may lie there. Its cell is the wider one. In C₅H₁₃O₂Si* → C₃H₇* + C₂H₆O₂Si* nothing was followed to the gas. Its products lie where the path ended, which may be far above their lowest places. So the molecule may decompose nearly as fast as it crosses that top. Its molecules also rest on the face by a fully bonded N, O or S. Scissions at that atom weren't searched, so the layer may go far sooner than this.", "r²SCAN+rVV10": 0.88, "rev-vdW-DF2": 0.86, "optB88-vdW": 0.97}, {"member": "Si(nPr)Cl₃ [trichloro(propyl)silane]", "note": "C₃H₇Si* → C₃H₇* + Si*. Its cell is the wider one. In C₃H₇Si* → C₃H₇* + Si* nothing was followed to the gas. Its products lie where the path ended, which may be far above their lowest places. So the molecule may decompose nearly as fast as it crosses that top.", "r²SCAN+rVV10": 2.07, "rev-vdW-DF2": 1.82, "optB88-vdW": 1.86}, {"member": "SiMe(NMe₂)₃ [tris(dimethylamino)(methyl)silane]", "note": "C₅H₁₅N₂Si* → CH₃* + C₄H₁₂N₂Si*. A stretch of its way has no located saddle, and a higher one may lie there. Its cell is the wider one. In C₅H₁₅N₂Si* → CH₃* + C₄H₁₂N₂Si* nothing was followed to the gas. Its products lie where the path ended, which may be far above their lowest places. So the molecule may decompose nearly as fast as it crosses that top. Its molecules also rest on the face by a fully bonded N, O or S. Scissions at that atom weren't searched, so the layer may go far sooner than this.", "r²SCAN+rVV10": 0.88, "rev-vdW-DF2": 0.82, "optB88-vdW": 0.9}, {"member": "SiMe₂(C₂H₄CF₃)(NMe₂) [(dimethylamino)dimethyl(3,3,3-trifluoropropyl)silane]", "note": "C₇H₁₅F₃NSi* → CH₂* + C₆H₁₃F₃NSi*. Its cell is the wider one. In C₇H₁₅F₃NSi* → CH₂* + C₆H₁₃F₃NSi* nothing was followed to the gas. Its products lie where the path ended, which may be far above their lowest places. So the molecule may decompose nearly as fast as it crosses that top. Only the scission of one of each molecule's Si–C bonds was searched. Its other bonds may part far sooner.", "r²SCAN+rVV10": 0.33, "rev-vdW-DF2": 0.31, "optB88-vdW": 0.4}, {"member": "SiMe₂(NMe₂)₂ [bis(dimethylamino)dimethylsilane]", "note": "C₆H₁₇N₂Si* → CH₂* + C₅H₁₅N₂Si*. Its cell is the wider one. In C₆H₁₇N₂Si* → CH₂* + C₅H₁₅N₂Si* nothing was followed to the gas. Its products lie where the path ended, which may be far above their lowest places. So the molecule may decompose nearly as fast as it crosses that top. Only the scission of one of each molecule's Si–C bonds was searched. Its other bonds may part far sooner.", "r²SCAN+rVV10": 0.24, "rev-vdW-DF2": 0.2, "optB88-vdW": 0.29}, {"member": "SiMe₂(nBu)(NMe₂) [butyl(dimethylamino)dimethylsilane]", "note": "C₈H₂₀NSi* → CH₂* + C₇H₁₈NSi*. Its top has no imaginary vibration among the atoms that were moved, so it's very flat, or needs more of the face to move. Its cell is the wider one. In C₈H₂₀NSi* → CH₂* + C₇H₁₈NSi* nothing was followed to the gas. Its products lie where the path ended, which may be far above their lowest places. So the molecule may decompose nearly as fast as it crosses that top. Only the scission of one of each molecule's Si–C bonds was searched. Its other bonds may part far sooner.", "r²SCAN+rVV10": 0.26, "rev-vdW-DF2": 0.26, "optB88-vdW": 0.36}, {"member": "SiMe₂(nOct)(NMe₂) [(dimethylamino)dimethyl(octyl)silane]", "note": "C₁₂H₂₈NSi* → CH₂* + C₁₁H₂₆NSi*. Its top has no imaginary vibration among the atoms that were moved, so it's very flat, or needs more of the face to move. Its cell is the wider one. In C₁₂H₂₈NSi* → CH₂* + C₁₁H₂₆NSi* nothing was followed to the gas. Its products lie where the path ended, which may be far above their lowest places. So the molecule may decompose nearly as fast as it crosses that top. Only the scission of one of each molecule's Si–C bonds was searched. Its other bonds may part far sooner.", "rev-vdW-DF2": 0.82, "optB88-vdW": 0.87}, {"member": "SiMe₂(tBu)(NMe₂) [(tert-butyl)(dimethylamino)dimethylsilane]", "note": "C₈H₂₀NSi* → CH₂* + C₇H₁₈NSi*. Its cell is the wider one. In C₈H₂₀NSi* → CH₂* + C₇H₁₈NSi* nothing was followed to the gas. Its products lie where the path ended, which may be far above their lowest places. So the molecule may decompose nearly as fast as it crosses that top. Only the scission of one of each molecule's Si–C bonds was searched. Its other bonds may part far sooner.", "r²SCAN+rVV10": 0.39, "rev-vdW-DF2": 0.36, "optB88-vdW": 0.45}, {"member": "SiMe₃(NEt₂) [(diethylamino)trimethylsilane]", "note": "C₃H₉Si* → CH₃* + C₂H₆Si*. Its cell is the wider one. In C₃H₉Si* → CH₃* + C₂H₆Si* nothing was followed to the gas. Its products lie where the path ended, which may be far above their lowest places. So the molecule may decompose nearly as fast as it crosses that top. Only the scission of one of each molecule's Si–C bonds was searched. Its other bonds may part far sooner.", "r²SCAN+rVV10": 0.46, "rev-vdW-DF2": 0.45, "optB88-vdW": 0.48}, {"member": "SiMe₃(NHSiMe₃) [hexamethyldisilazane]", "note": "C₃H₁₀NSi* → CH₃* + C₂H₇NSi*. Its cell is the wider one. In C₃H₁₀NSi* → CH₃* + C₂H₇NSi* nothing was followed to the gas. Its products lie where the path ended, which may be far above their lowest places. So the molecule may decompose nearly as fast as it crosses that top. Only the scission of one of each molecule's Si–C bonds was searched. Its other bonds may part far sooner.", "r²SCAN+rVV10": 0.85, "rev-vdW-DF2": 0.86, "optB88-vdW": 1.04}, {"member": "SiMe₃(NMe₂) [(dimethylamino)trimethylsilane]", "note": "C₅H₁₄NSi* → CH₂* + C₄H₁₂NSi*. Its cell is the wider one. In C₅H₁₄NSi* → CH₂* + C₄H₁₂NSi* nothing was followed to the gas. Its products lie where the path ended, which may be far above their lowest places. So the molecule may decompose nearly as fast as it crosses that top. Only the scission of one of each molecule's Si–C bonds was searched. Its other bonds may part far sooner.", "r²SCAN+rVV10": 0.28, "rev-vdW-DF2": 0.26, "optB88-vdW": 0.36}, {"member": "SiMe₃(OMe) [methoxytrimethylsilane]", "note": "C₄H₁₁OSi* → CH₃* + C₃H₈OSi*. Its cell is the wider one. In C₄H₁₁OSi* → CH₃* + C₃H₈OSi* nothing was followed to the gas. Its products lie where the path ended, which may be far above their lowest places. So the molecule may decompose nearly as fast as it crosses that top. Only the scission of one of each molecule's Si–C bonds was searched. Its other bonds may part far sooner. ", "rev-vdW-DF2": 0.72, "optB88-vdW": 0.93}, {"member": "SiMe₃Cl [chlorotrimethylsilane]", "note": "C₃H₉Si* → CH₃* + C₂H₆Si*. Its cell is the wider one. In C₃H₉Si* → CH₃* + C₂H₆Si* nothing was followed to the gas. Its products lie where the path ended, which may be far above their lowest places. So the molecule may decompose nearly as fast as it crosses that top. Only the scission of one of each molecule's Si–C bonds was searched. Its other bonds may part far sooner.", "r²SCAN+rVV10": 0.43, "rev-vdW-DF2": 0.4, "optB88-vdW": 0.43}, {"member": "iPrOH [isopropanol]", "note": "C₃H₇O* → C₃H₇* + O*. Its cell is the wider one. This scission counts as the fastest, as its top is crossed far more often than any other loss is completed. The layer is crowded, in that its weakest molecule gains 0.5 eV less than a lone one in r²SCAN+rVV10. Any one molecule's loss can relieve that, so a fast loss may only thin the layer. In C₃H₇O* → C₃H₇* + O* nothing was followed to the gas. Its products lie where the path ended, which may be far above their lowest places. So the molecule may decompose nearly as fast as it crosses that top. ", "r²SCAN+rVV10": 0.83, "rev-vdW-DF2": 0.69, "optB88-vdW": 0.68}, {"member": "nPrCOOH [butanoic acid]", "note": "C₄H₇O* → C₃H₇* + CO*. Its cell is the wider one. In C₄H₇O* → C₃H₇* + CO* nothing was followed to the gas. Its products lie where the path ended, which may be far above their lowest places. So the molecule may decompose nearly as fast as it crosses that top. An acid's layer on a metal may also decompose by C–O or C–H scission, which wasn't searched, and so may go far sooner than this.", "r²SCAN+rVV10": 1.42, "rev-vdW-DF2": 1.41, "optB88-vdW": 1.4}, {"member": "tBuCOOH [pivalic acid]", "note": "C₅H₉O* → C₄H₉* + CO*. Its cell is the wider one. In C₅H₉O* → C₄H₉* + CO* nothing was followed to the gas. Its products lie where the path ended, which may be far above their lowest places. So the molecule may decompose nearly as fast as it crosses that top. An acid's layer on a metal may also decompose by C–O or C–H scission, which wasn't searched, and so may go far sooner than this.", "r²SCAN+rVV10": 1.79, "rev-vdW-DF2": 1.73, "optB88-vdW": 1.77}]}, {"quantity": "the fastest reaction's effective free-energy barrier G at 250 °C, in eV, such that its rate for a site is (kT/h) exp(−G/kT)", "methods_and_checks": ["Each member is the first loss from one small, full layer, of a molecule from its better-held half (or of the nearest pairs, for a disulfide). A molecule's going back as it came is left out of the losses by heat. Which sorts were searched depends on what lies near those molecules, such as a proton of the face's, so a difference between members may be their packings' doing. A lower path, or another reaction altogether, may exist. Plane-wave PAW DFT on slabs in the DFT code. Learned potentials proposed the structures, r²SCAN+rVV10 converged them, and any other method is a single point on those. Energies have no zero-point terms. The fastest of the searched reactions is taken for each member, by transition-state theory at 250 °C and 10 Pa, so its sort can change along the series. No rate can exceed the gas's collisions with a site. A star marks what is bound to the surface, and an amorphous face is one small patch, whose sites may not be typical. A product can fall back until its by-product leaves, or until a further step uses it up, which is assumed to take a second. An H atom that splits off an arriving molecule on a metal is assumed not to return. This method's transition states missed our check against measurements: r²SCAN+rVV10 put 18 of 19, mostly of small molecules on silicon and metals, lower against the gas than experiments do, and was off by 0.38 eV on average (76% of their mean size, or 3.7 decades in a rate at 250 °C), and rev-vdW-DF2 by 0.30 eV (59%). A second check judged r²SCAN+rVV10's mean errors by pass marks that we fixed beforehand. Its measurements are mostly of small molecules, and its desorptions mostly of weakly bound ones, near 200 K. The 55 free-energy barriers to desorption from metals were 22% off, mostly too high, which passes, but is no better than guessing one value for all (rev-vdW-DF2 was 30% off, mostly too low, and misses). Without Au and Ag r²SCAN+rVV10's error is 32%, which would miss. The 31 on bare oxides and graphite were 18% off, which passes (rev-vdW-DF2 was 29% off, and misses). The 20 prefactors of desorption were 1.5 decades off, mostly too high, which only just passes, but is no better than guessing one value for all. The 16 free-energy barriers to a first reaction on metals were 26% off, mostly too low, which misses (rev-vdW-DF2 was 26% off, mostly too low, and misses). The 14 free-energy barriers to a layer's decomposition on metals were 51% off, mostly too high, which misses, and is no better than guessing one value for all (rev-vdW-DF2 was 50% off, and misses). The worst was four times too high, in a perfect layer that left its fragments no free site, and 3 more layers gave no value. The 10 chances that a precursor reacts at a collision were 4.2 decades off, too high in 8, which misses, and is no better than guessing one value for all (rev-vdW-DF2 was 4.0 decades off, too high in 8, and misses). About half of those references are our estimates from the dose that saturates a face, whereas the calculation is for its best site. The 12 chances that H₂ or CH₄ reacts at a collision with a metal were 1.6 decades off, too high in 12, which passes (rev-vdW-DF2 was 1.0 decades off, too high in 10, and passes). The 43 full layers' densities were 27% off, which misses. On metals the outcome was right for 42 of 43 molecules that react on heating, and 18 of 27 that leave whole, which misses. Another 5 of its slowest cases hadn't ended. No rate was checked for a precursor of Mo, Ru or Hf, on a native oxide, or for any precursor on a layer. These are calculated steps on ideal slabs, and no forecast of whether or where a film grows, even where the methods agree. A rule that we built on such steps called 22 of 50 published cases of selective deposition rightly (44%), where always saying “no selectivity” gets 25."], "members": [{"member": "BuNH₂ [butylamine]", "note": "C₄H₁₀N* → C₄H₉* + HN*. Another reaction is quicker, but mostly turns back (C₄H₁₀N* → C₄H₉N + H*). In r²SCAN+rVV10 that rate is 10^1.2 s⁻¹. Its cell is the wider one. The layer is crowded, in that its weakest molecule gains 0.5 eV less than a lone one in r²SCAN+rVV10. Any one molecule's loss can relieve that, so a fast loss may only thin the layer. In C₄H₁₀N* → C₄H₉* + HN* nothing was followed to the gas. Its products were reached by no joined path, and may still lie far above their lowest places. So the molecule may decompose nearly as fast as it crosses that top. The products of C₄H₁₀N* → C₄H₉* + HN* were found at another of the layer's molecules than its top, and are listed with the first one's numbers.", "r²SCAN+rVV10": 1.22, "rev-vdW-DF2": 1.16, "optB88-vdW": 1.19}, {"member": "BuPO₃H₂ [butylphosphonic acid]", "note": "2 PC₄H₁₀O₃* → PC₄H₁₀O₂* + PC₄H₉O₃* + HO*. In r²SCAN+rVV10 that rate is 10^-2.0 s⁻¹. Its cell is the wider one. No result was reached for P–C scission, which might be fast. In 2 PC₄H₁₀O₃* → PC₄H₁₀O₂* + PC₄H₉O₃* + HO* nothing was followed to the gas. Its products lie where the path ended, which may be far above their lowest places. So the molecule may decompose nearly as fast as it crosses that top. An acid's layer on a metal may also decompose by C–H scission, which wasn't searched, and so may go far sooner than this.", "r²SCAN+rVV10": 1.56, "rev-vdW-DF2": 1.47, "optB88-vdW": 1.61}, {"member": "CF₃COOH [trifluoroacetic acid]", "note": "C₂F₃O* → CF₃* + CO*. No value is given, since a reaction is crossed far faster than any lasts, so that the rate would rest on what happens next. Its cell is the wider one. In C₂F₃O* → CF₃* + CO* nothing was followed to the gas. Its products lie where the path ended, which may be far above their lowest places. So the molecule may decompose nearly as fast as it crosses that top. An acid's layer on a metal may also decompose by C–O or C–F scission, which wasn't searched, and so may go far sooner than this."}, {"member": "CF₃C₂H₄SH [3,3,3-trifluoropropanethiol]", "note": "C₃H₄F₃S* → C₃H₄F₃* + S*. No value is given, since a reaction is crossed far faster than any lasts, so that the rate would rest on what happens next. Its cell is the wider one. The layer is crowded, in that its weakest molecule gains 1.0 eV less than a lone one in r²SCAN+rVV10. Any one molecule's loss can relieve that, so a fast loss may only thin the layer. In C₃H₄F₃S* → C₃H₄F₃* + S* nothing was followed to the gas. Its products were reached by no joined path, and may still lie far above their lowest places. So the molecule may decompose nearly as fast as it crosses that top. The products of C₃H₄F₃S* → C₃H₄F₃* + S* were found at another of the layer's molecules than its top, and are listed with the first one's numbers."}, {"member": "EtI [iodoethane]", "note": "C₂H₅* → C₂H₄ + H*. In r²SCAN+rVV10 its products lie 0.91 eV above that top, which can matter more to its rate. In r²SCAN+rVV10 that rate is 10^5.8 s⁻¹. Its cell is the wider one. The layer is crowded, in that its weakest molecule gains 0.7 eV less than a lone one in r²SCAN+rVV10. Any one molecule's loss can relieve that, so a fast loss may only thin the layer.", "r²SCAN+rVV10": 0.75, "rev-vdW-DF2": 0.59, "optB88-vdW": 0.53}, {"member": "EtOH [ethanol]", "note": "C₂H₅O* → C₂H₅* + O*. Another reaction is quicker, but mostly turns back (C₂H₅O* → C₂H₄O + H*). In r²SCAN+rVV10 that rate is 10^4.6 s⁻¹. Its cell is the wider one. The layer is crowded, in that its weakest molecule gains 1.0 eV less than a lone one in r²SCAN+rVV10. Any one molecule's loss can relieve that, so a fast loss may only thin the layer. In C₂H₅O* → C₂H₅* + O* nothing was followed to the gas. Its products were reached by no joined path, and may still lie far above their lowest places. So the molecule may decompose nearly as fast as it crosses that top.", "r²SCAN+rVV10": 0.87, "rev-vdW-DF2": 0.81, "optB88-vdW": 0.8}, {"member": "EtSH [ethanethiol]", "note": "C₂H₅S* → C₂H₅* + S*. No value is given, since a reaction is crossed far faster than any lasts, so that the rate would rest on what happens next. Its cell is the wider one. The layer is crowded, in that its weakest molecule gains 0.7 eV less than a lone one in r²SCAN+rVV10. Any one molecule's loss can relieve that, so a fast loss may only thin the layer. In C₂H₅S* → C₂H₅* + S* nothing was followed to the gas. Its products lie where the path ended, which may be far above their lowest places. So the molecule may decompose nearly as fast as it crosses that top."}, {"member": "Et₂S [diethyl sulfide]", "note": "C₂H₅S* → C₂H₅* + S*. No value is given, since a reaction is crossed far faster than any lasts, so that the rate would rest on what happens next. Its cell is the wider one. The layer is crowded, in that its weakest molecule gains 0.8 eV less than a lone one in r²SCAN+rVV10. Any one molecule's loss can relieve that, so a fast loss may only thin the layer. In C₂H₅S* → C₂H₅* + S* nothing was followed to the gas. Its products lie where the path ended, which may be far above their lowest places. So the molecule may decompose nearly as fast as it crosses that top. "}, {"member": "Et₂S₂ [diethyl disulfide]", "note": "C₂H₅S* → C₂H₅* + S*. No value is given, since a reaction is crossed far faster than any lasts, so that the rate would rest on what happens next. Its cell is the wider one. The layer is crowded, in that its weakest molecule gains 1.1 eV less than a lone one in r²SCAN+rVV10. Any one molecule's loss can relieve that, so a fast loss may only thin the layer. In C₂H₅S* → C₂H₅* + S* nothing was followed to the gas. Its products lie where the path ended, which may be far above their lowest places. So the molecule may decompose nearly as fast as it crosses that top. "}, {"member": "HCOOH [formic acid]", "note": "CHO₂* → H* + CO₂. A stretch of its way has no located saddle, and a higher one may lie there. In r²SCAN+rVV10 its products lie 0.43 eV above that top, which can matter more to its rate. In r²SCAN+rVV10 that rate is 10^-0.8 s⁻¹. Its cell is the wider one. In CHO₂* → CHO* + O* nothing was followed to the gas. Its products lie where the path ended, which may be far above their lowest places. So the molecule may decompose nearly as fast as it crosses that top.", "r²SCAN+rVV10": 1.44, "rev-vdW-DF2": 1.29, "optB88-vdW": 1.39}, {"member": "HexSH [hexanethiol]", "note": "C₆H₁₃S* → C₆H₁₃* + S*. No value is given, since a reaction is crossed far faster than any lasts, so that the rate would rest on what happens next. Its cell is the wider one. The layer is crowded, in that its weakest molecule gains 0.6 eV less than a lone one in r²SCAN+rVV10. Any one molecule's loss can relieve that, so a fast loss may only thin the layer. In C₆H₁₃S* → C₆H₁₃* + S* nothing was followed to the gas. Its products lie where the path ended, which may be far above their lowest places. So the molecule may decompose nearly as fast as it crosses that top."}, {"member": "MeSH [methanethiol]", "note": "CH₃S* → CH₃* + S*. No value is given, since a reaction is crossed far faster than any lasts, so that the rate would rest on what happens next. Its cell is the wider one. In CH₃S* → CH₃* + S* nothing was followed to the gas. Its products lie where the path ended, which may be far above their lowest places. So the molecule may decompose nearly as fast as it crosses that top."}, {"member": "MeSO₃H [methanesulfonic acid]", "note": "CH₃O₃S* → CH₃O₂S* + O*. No value is given, since a reaction is crossed far faster than any lasts, so that the rate would rest on what happens next. Its cell is the wider one. In CH₃O₃S* → CH₃O₂S* + O* nothing was followed to the gas. Its products lie where the path ended, which may be far above their lowest places. So the molecule may decompose nearly as fast as it crosses that top. In CH₃O₃S* → CH₃* + O₃S* nothing was followed to the gas. Its products lie where the path ended, which may be far above their lowest places. So the molecule may decompose nearly as fast as it crosses that top. An acid's layer on a metal may also decompose by C–H scission, which wasn't searched, and so may go far sooner than this. "}, {"member": "OctPO₃H₂ [octylphosphonic acid]", "note": "C₈H₁₈O₃P* → C₈H₁₈O₂P* + O*. No value is given, since a reaction is crossed far faster than any lasts, so that the rate would rest on what happens next. Its cell is the wider one. In C₈H₁₈O₃P* → C₈H₁₈O₂P* + O* nothing was followed to the gas. Its products lie where the path ended, which may be far above their lowest places. So the molecule may decompose nearly as fast as it crosses that top. An acid's layer on a metal may also decompose by C–H scission, which wasn't searched, and so may go far sooner than this."}, {"member": "OctSH [1-octanethiol]", "note": "C₈H₁₇S* → C₈H₁₇* + S*. No value is given, since a reaction is crossed far faster than any lasts, so that the rate would rest on what happens next. Its cell is the wider one. The layer is crowded, in that its weakest molecule gains 0.5 eV less than a lone one in r²SCAN+rVV10. Any one molecule's loss can relieve that, so a fast loss may only thin the layer. In C₈H₁₇S* → C₈H₁₇* + S* nothing was followed to the gas. Its products lie where the path ended, which may be far above their lowest places. So the molecule may decompose nearly as fast as it crosses that top."}, {"member": "Si(nPr)(OMe)₃ [trimethoxy(propyl)silane]", "note": "C₅H₁₃O₂Si* → C₃H₇* + C₂H₆O₂Si*. A stretch of its way has no located saddle, and a higher one may lie there. No value is given, since a reaction is crossed far faster than any lasts, so that the rate would rest on what happens next. Its cell is the wider one. In C₅H₁₃O₂Si* → C₃H₇* + C₂H₆O₂Si* nothing was followed to the gas. Its products lie where the path ended, which may be far above their lowest places. So the molecule may decompose nearly as fast as it crosses that top. Its molecules also rest on the face by a fully bonded N, O or S. Scissions at that atom weren't searched, so the layer may go far sooner than this."}, {"member": "Si(nPr)Cl₃ [trichloro(propyl)silane]", "note": "C₃H₇Si* → C₃H₇* + Si*. No value is given, since a reaction is crossed far faster than any lasts, so that the rate would rest on what happens next. Its cell is the wider one. In C₃H₇Si* → C₃H₇* + Si* nothing was followed to the gas. Its products lie where the path ended, which may be far above their lowest places. So the molecule may decompose nearly as fast as it crosses that top."}, {"member": "SiMe(NMe₂)₃ [tris(dimethylamino)(methyl)silane]", "note": "C₅H₁₅N₂Si* → CH₃* + C₄H₁₂N₂Si*. A stretch of its way has no located saddle, and a higher one may lie there. No value is given, since a reaction is crossed far faster than any lasts, so that the rate would rest on what happens next. Its cell is the wider one. In C₅H₁₅N₂Si* → CH₃* + C₄H₁₂N₂Si* nothing was followed to the gas. Its products lie where the path ended, which may be far above their lowest places. So the molecule may decompose nearly as fast as it crosses that top. Its molecules also rest on the face by a fully bonded N, O or S. Scissions at that atom weren't searched, so the layer may go far sooner than this."}, {"member": "SiMe₂(C₂H₄CF₃)(NMe₂) [(dimethylamino)dimethyl(3,3,3-trifluoropropyl)silane]", "note": "C₇H₁₅F₃NSi* → CH₂* + C₆H₁₃F₃NSi*. No value is given, since a reaction is crossed far faster than any lasts, so that the rate would rest on what happens next. Its cell is the wider one. In C₇H₁₅F₃NSi* → CH₂* + C₆H₁₃F₃NSi* nothing was followed to the gas. Its products lie where the path ended, which may be far above their lowest places. So the molecule may decompose nearly as fast as it crosses that top. Only the scission of one of each molecule's Si–C bonds was searched. Its other bonds may part far sooner."}, {"member": "SiMe₂(NMe₂)₂ [bis(dimethylamino)dimethylsilane]", "note": "C₆H₁₇N₂Si* → CH₂* + C₅H₁₅N₂Si*. No value is given, since a reaction is crossed far faster than any lasts, so that the rate would rest on what happens next. Its cell is the wider one. In C₆H₁₇N₂Si* → CH₂* + C₅H₁₅N₂Si* nothing was followed to the gas. Its products lie where the path ended, which may be far above their lowest places. So the molecule may decompose nearly as fast as it crosses that top. Only the scission of one of each molecule's Si–C bonds was searched. Its other bonds may part far sooner."}, {"member": "SiMe₂(nBu)(NMe₂) [butyl(dimethylamino)dimethylsilane]", "note": "C₈H₂₀NSi* → CH₂* + C₇H₁₈NSi*. Its top has no imaginary vibration among the atoms that were moved, so it's very flat, or needs more of the face to move. No value is given, since a reaction is crossed far faster than any lasts, so that the rate would rest on what happens next. Its cell is the wider one. In C₈H₂₀NSi* → CH₂* + C₇H₁₈NSi* nothing was followed to the gas. Its products lie where the path ended, which may be far above their lowest places. So the molecule may decompose nearly as fast as it crosses that top. Only the scission of one of each molecule's Si–C bonds was searched. Its other bonds may part far sooner."}, {"member": "SiMe₂(nOct)(NMe₂) [(dimethylamino)dimethyl(octyl)silane]", "note": "C₁₂H₂₈NSi* → CH₂* + C₁₁H₂₆NSi*. Its top has no imaginary vibration among the atoms that were moved, so it's very flat, or needs more of the face to move. No value is given, since a reaction is crossed far faster than any lasts, so that the rate would rest on what happens next. Its cell is the wider one. In C₁₂H₂₈NSi* → CH₂* + C₁₁H₂₆NSi* nothing was followed to the gas. Its products lie where the path ended, which may be far above their lowest places. So the molecule may decompose nearly as fast as it crosses that top. Only the scission of one of each molecule's Si–C bonds was searched. Its other bonds may part far sooner."}, {"member": "SiMe₂(tBu)(NMe₂) [(tert-butyl)(dimethylamino)dimethylsilane]", "note": "C₈H₂₀NSi* → CH₂* + C₇H₁₈NSi*. No value is given, since a reaction is crossed far faster than any lasts, so that the rate would rest on what happens next. Its cell is the wider one. In C₈H₂₀NSi* → CH₂* + C₇H₁₈NSi* nothing was followed to the gas. Its products lie where the path ended, which may be far above their lowest places. So the molecule may decompose nearly as fast as it crosses that top. Only the scission of one of each molecule's Si–C bonds was searched. Its other bonds may part far sooner."}, {"member": "SiMe₃(NEt₂) [(diethylamino)trimethylsilane]", "note": "C₃H₉Si* → CH₃* + C₂H₆Si*. No value is given, since a reaction is crossed far faster than any lasts, so that the rate would rest on what happens next. Its cell is the wider one. In C₃H₉Si* → CH₃* + C₂H₆Si* nothing was followed to the gas. Its products lie where the path ended, which may be far above their lowest places. So the molecule may decompose nearly as fast as it crosses that top. Only the scission of one of each molecule's Si–C bonds was searched. Its other bonds may part far sooner."}, {"member": "SiMe₃(NHSiMe₃) [hexamethyldisilazane]", "note": "C₃H₁₀NSi* → CH₃* + C₂H₇NSi*. In r²SCAN+rVV10 that rate is 10^4.9 s⁻¹. Its cell is the wider one. In C₃H₁₀NSi* → CH₃* + C₂H₇NSi* nothing was followed to the gas. Its products lie where the path ended, which may be far above their lowest places. So the molecule may decompose nearly as fast as it crosses that top. Only the scission of one of each molecule's Si–C bonds was searched. Its other bonds may part far sooner.", "r²SCAN+rVV10": 0.85, "rev-vdW-DF2": 0.9, "optB88-vdW": 1.09}, {"member": "SiMe₃(NMe₂) [(dimethylamino)trimethylsilane]", "note": "C₅H₁₄NSi* → CH₂* + C₄H₁₂NSi*. No value is given, since a reaction is crossed far faster than any lasts, so that the rate would rest on what happens next. Its cell is the wider one. In C₅H₁₄NSi* → CH₂* + C₄H₁₂NSi* nothing was followed to the gas. Its products lie where the path ended, which may be far above their lowest places. So the molecule may decompose nearly as fast as it crosses that top. Only the scission of one of each molecule's Si–C bonds was searched. Its other bonds may part far sooner."}, {"member": "SiMe₃(OMe) [methoxytrimethylsilane]", "note": "C₄H₁₁OSi* → CH₃* + C₃H₈OSi*. No value is given, since a reaction is crossed far faster than any lasts, so that the rate would rest on what happens next. Its cell is the wider one. In C₄H₁₁OSi* → CH₃* + C₃H₈OSi* nothing was followed to the gas. Its products lie where the path ended, which may be far above their lowest places. So the molecule may decompose nearly as fast as it crosses that top. Only the scission of one of each molecule's Si–C bonds was searched. Its other bonds may part far sooner. "}, {"member": "SiMe₃Cl [chlorotrimethylsilane]", "note": "C₃H₉Si* → CH₃* + C₂H₆Si*. No value is given, since a reaction is crossed far faster than any lasts, so that the rate would rest on what happens next. Its cell is the wider one. In C₃H₉Si* → CH₃* + C₂H₆Si* nothing was followed to the gas. Its products lie where the path ended, which may be far above their lowest places. So the molecule may decompose nearly as fast as it crosses that top. Only the scission of one of each molecule's Si–C bonds was searched. Its other bonds may part far sooner."}, {"member": "iPrOH [isopropanol]", "note": "C₃H₇O* → C₃H₇* + O*. No value is given, since a reaction is crossed far faster than any lasts, so that the rate would rest on what happens next. Its cell is the wider one. This scission counts as the fastest, as its top is crossed far more often than any other loss is completed. The layer is crowded, in that its weakest molecule gains 0.5 eV less than a lone one in r²SCAN+rVV10. Any one molecule's loss can relieve that, so a fast loss may only thin the layer. In C₃H₇O* → C₃H₇* + O* nothing was followed to the gas. Its products lie where the path ended, which may be far above their lowest places. So the molecule may decompose nearly as fast as it crosses that top. "}, {"member": "nPrCOOH [butanoic acid]", "note": "C₄H₇O* → C₃H₇* + CO*. No value is given, since a reaction is crossed far faster than any lasts, so that the rate would rest on what happens next. Its cell is the wider one. In C₄H₇O* → C₃H₇* + CO* nothing was followed to the gas. Its products lie where the path ended, which may be far above their lowest places. So the molecule may decompose nearly as fast as it crosses that top. An acid's layer on a metal may also decompose by C–O or C–H scission, which wasn't searched, and so may go far sooner than this."}, {"member": "tBuCOOH [pivalic acid]", "note": "C₅H₉O* → C₄H₉* + CO*. No value is given, since a reaction is crossed far faster than any lasts, so that the rate would rest on what happens next. Its cell is the wider one. In C₅H₉O* → C₄H₉* + CO* nothing was followed to the gas. Its products lie where the path ended, which may be far above their lowest places. So the molecule may decompose nearly as fast as it crosses that top. An acid's layer on a metal may also decompose by C–O or C–H scission, which wasn't searched, and so may go far sooner than this."}]}]}